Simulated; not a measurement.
{"material": "amorphous SiO₂/largely crystalline HfO₂ with an oxide layer of 50% Ge and 50% V, at 3.6×10¹⁴ cations/cm²", "family": "thinner and thicker dipole layers between amorphous silica and largely crystalline hafnia", "design": {"dopant": "V", "codopant": "Ge", "share": 50, "cations": 4}, "added_cations_1e14_per_cm2": {"Ge": 1.81, "V": 1.81}, "method": "Learned potentials made this structure. NEP89 quenched the two films, and PET-MAD relaxed them, and then, with every mass set to 25 u, melted the middle of the stack at 5000 K, held it at 3200 K for 4.5 ps, cooled it to 1400 K in 9 ps and then to 100 K, and relaxed it. r²SCAN at 500 eV (PAW, Γ point, dipole correction) then relaxed it for up to 12 steps, towards 0.12 eV/Å. Atoms tagged 0 stayed where the potentials put them, and those tagged 2 moved as one body. The undoped stacks' and crystalline oxides' values were calculated beforehand in the DFT code, with the same PAW files. A threshold shift is the vacuum step of a blank, which is the same stack with a layer of HfO₂, less this stack's. The blank's layer has as many cations as this one. What HSE06 adds to the blank is taken from a blank with eight. No cell was tested for whether bonds still join the silica to the hafnia.", "check_against_measurements": "At this dose the method failed its check. With La, Al and Y, mean shifts from the blank were 0.165 V off, where predicting no shift gives 0.166, though the three came out in the measured order. From the stack with no layer, which wasn't the check's zero, they were 0.05 V off. The measured values were interpolated or scaled from other doses, and the other elements and quantities are unchecked at this one. No measured shift was compared for Ge. No measured shift was compared for V.", "limits": "There is no silicon channel, gate metal or fixed charge, and the layer was put at the interface by hand. The potentials have no explicit long-range electrostatics. PET-MAD's energies favour large dipoles more than r²SCAN's do, so it probably exaggerates differences between layers. The slab's free faces can set its gap. The melt's height is fixed by an assumed volume for each oxide, which the added thickness mostly repeats.", "note": "This is one small glass. Its step scatters from glass to glass by 0.6 to 1.2 V, depending on the layer, so only the mean of many is a prediction. A state's shares are as the DFT code divides it among the atoms, and another division would give other shares.", "zero_of_the_shifts": "The blank only adds HfO₂ to HfO₂, which should shift nothing, yet its vacuum step lies 0.21 ± 0.05 V from that of the stack with no layer, for an unknown cause. So the zero of these shifts is unsure by about that much, and those from the blank were mostly more negative than the measured ones. This layer's mean shift is negative from the blank and positive from the stack with no layer, so the calculation doesn't show which way it moves a threshold.", "threshold_shift_of_all_cells_V": {"mean": -0.14, "standard_error": 0.072, "cells": 121, "mean_from_the_stack_with_no_layer": 0.063}, "r2SCAN": {"vacuum_step_hafnia_less_silica_eV": -1.442, "slab_gap_eV": 2.505, "highest_filled_state_shares": {"Si": 0.0, "O": 0.95, "Hf": 0.04, "V": 0.0, "Ge": 0.0}, "lowest_empty_state_shares": {"Si": 0.01, "O": 0.26, "Hf": 0.02, "V": 0.7, "Ge": 0.01}, "threshold_shift_V": -0.145, "largest_force_left_eV_per_angstrom": 0.089, "dopants": {"Ge": {"effective_coordination_number": 3.92, "oxygen_bond_angstrom": 1.762, "share_of_its_oxygens_on_Si": 0.12, "share_of_its_oxygens_on_Hf": 0.75}, "V": {"effective_coordination_number": 4.31, "oxygen_bond_angstrom": 1.765, "share_of_its_oxygens_on_Si": 0.22, "share_of_its_oxygens_on_Hf": 0.67}}, "Si_O_Si_bridges": 46, "oxygens_on_one_Si": 4, "O_O_bonds": 0}, "structure_from_the_learned_potentials": {"cell_angstrom": [10.5, 10.5, 28.0], "elements": "Si Si Si Si O Si O O O O O O O O Si O Si O O O O Si Si O Si O Si Si O Si O Si O O Si O O Si Si O Si O O O Si O Si O O O O O O O O Si O O O Si O O O O O O Si O O O Si O O O O Hf Hf Hf O O Hf O Hf O Hf O O Hf O O Hf Hf O O Hf Hf O O Hf Hf O O O O Hf O O Hf O Hf O O Hf O O O O O O O Hf O O O O Hf Hf O O O O O Hf Hf O O O O O O O O Hf Hf O O O O V O O O O O V Ge Ge", "tags": "1011010101001010100110011001000000101001000111001101111100101101010111101222222221111221111221211111112211122121212122121112112122111222121222221111111111111", "positions_angstrom": [[4.3, 10.212, 13.386], [0.029, 0.477, 6.205], [4.341, 1.188, 10.873], [1.426, 1.105, 9.874], [0.359, 4.674, 5.565], [9.477, 2.6, 10.982], [9.82, 3.483, 7.588], [8.883, 1.189, 11.456], [0.684, 6.24, 7.775], [7.06, 9.812, 12.121], [0.181, 1.954, 5.553], [3.672, 9.9, 7.857], [10.163, 7.484, 10.096], [10.15, 7.222, 5.576], [4.517, 3.874, 9.501], [7.643, 7.976, 5.654], [10.324, 6.17, 9.145], [6.54, 6.491, 7.452], [8.519, 3.264, 5.285], [4.986, 10.494, 9.982], [1.297, 8.239, 12.118], [5.299, 6.483, 8.464], [2.772, 0.63, 7.255], [0.722, 6.604, 15.76], [8.457, 10.133, 11.337], [7.267, 3.893, 7.507], [9.726, 9.904, 8.726], [2.129, 5.15, 10.979], [4.418, 3.445, 7.956], [9.18, 8.419, 6.081], [9.658, 9.838, 5.405], [4.358, 3.107, 6.386], [4.987, 6.878, 5.374], [2.139, 1.494, 8.483], [0.069, 4.765, 12.942], [1.559, 10.446, 6.413], [3.771, 8.871, 12.621], [0.732, 6.16, 6.145], [6.57, 6.749, 5.864], [5.225, 7.985, 9.086], [3.713, 6.039, 6.036], [9.44, 8.628, 7.7], [3.912, 6.239, 7.64], [5.005, 2.584, 10.37], [4.244, 9.264, 9.234], [3.005, 6.498, 11.299], [8.556, 4.02, 8.462], [9.779, 0.637, 7.649], [4.718, 0.935, 12.42], [0.133, 4.406, 14.511], [2.232, 6.563, 5.644], [0.449, 2.28, 10.369], [5.411, 5.254, 9.543], [9.4, 8.981, 12.028], [8.483, 3.187, 9.833], [10.323, 7.701, 11.724], [7.074, 5.351, 5.214], [8.817, 5.601, 8.785], [9.609, 3.683, 12.177], [9.993, 3.36, 5.976], [0.768, 5.254, 10.097], [2.701, 1.045, 10.884], [3.708, 4.437, 5.688], [0.57, 10.208, 9.642], [3.584, 1.677, 6.297], [1.608, 4.578, 12.399], [7.146, 3.866, 5.882], [3.075, 4.169, 10.148], [2.98, 8.78, 10.118], [8.456, 9.882, 9.726], [2.792, 8.093, 11.566], [5.812, 2.971, 5.652], [2.952, 3.066, 15.951], [0.686, 6.652, 22.733], [7.69, 6.651, 22.726], [4.189, 0.032, 21.256], [5.938, 2.697, 22.356], [7.689, 0.034, 21.257], [5.938, 4.168, 20.964], [9.441, 6.696, 20.771], [9.438, 2.697, 22.363], [5.874, 10.427, 17.374], [4.076, 9.534, 17.49], [9.472, 0.001, 17.414], [7.721, 9.393, 17.622], [5.94, 6.695, 20.77], [9.439, 4.168, 20.972], [4.218, 4.102, 17.37], [6.398, 7.799, 16.762], [4.134, 5.474, 19.096], [9.547, 0.687, 15.47], [7.689, 5.282, 21.253], [7.685, 3.845, 22.784], [0.753, 5.632, 19.21], [0.689, 5.284, 21.259], [7.626, 4.068, 17.144], [7.719, 2.753, 18.804], [7.663, 0.294, 19.142], [0.741, 4.342, 16.38], [2.272, 1.608, 18.727], [4.074, 2.718, 18.772], [10.064, 6.304, 12.549], [2.435, 1.448, 20.774], [2.438, 9.42, 20.972], [9.477, 1.631, 18.566], [0.699, 0.486, 19.223], [7.715, 5.359, 15.5], [0.687, 0.035, 21.259], [5.94, 1.445, 20.773], [5.998, 6.738, 18.624], [2.435, 6.699, 20.775], [7.664, 7.905, 14.12], [4.189, 5.283, 21.255], [5.812, 5.286, 17.22], [4.19, 6.649, 22.729], [8.905, 2.388, 16.528], [9.438, 9.419, 20.967], [4.189, 3.842, 22.782], [4.013, 0.19, 19.124], [5.939, 9.417, 20.966], [5.986, 1.605, 18.619], [5.901, 2.821, 16.967], [7.666, 5.406, 18.977], [0.688, 1.402, 22.734], [0.783, 2.766, 17.949], [9.449, 6.577, 18.631], [2.438, 2.696, 22.359], [0.78, 1.677, 15.104], [7.687, 9.093, 22.784], [0.685, 9.094, 22.784], [0.546, 7.906, 18.242], [2.461, 5.256, 17.151], [2.426, 6.725, 18.6], [2.437, 7.947, 22.36], [4.189, 9.092, 22.783], [0.689, 3.845, 22.786], [8.998, 7.685, 16.761], [7.689, 1.402, 22.733], [4.29, 7.967, 18.68], [4.188, 1.4, 22.728], [2.439, 4.169, 20.97], [9.438, 1.448, 20.777], [5.939, 7.945, 22.356], [9.438, 7.946, 22.357], [0.29, 9.382, 15.408], [9.596, 4.944, 17.341], [7.721, 7.923, 19.001], [2.687, 0.55, 17.0], [0.751, 8.109, 16.424], [8.566, 0.419, 13.754], [2.542, 8.208, 16.855], [3.206, 0.278, 14.442], [5.595, 9.829, 14.298], [7.796, 9.923, 15.666], [7.327, 9.643, 13.923], [7.678, 7.056, 15.669], [2.439, 1.451, 15.466]]}, "structure_after_r2SCAN": {"cell_angstrom": [10.5, 10.5, 28.0], "elements": "Si Si Si Si O Si O O O O O O O O Si O Si O O O O Si Si O Si O Si Si O Si O Si O O Si O O Si Si O Si O O O Si O Si O O O O O O O O Si O O O Si O O O O O O Si O O O Si O O O O Hf Hf Hf O O Hf O Hf O Hf O O Hf O O Hf Hf O O Hf Hf O O Hf Hf O O O O Hf O O Hf O Hf O O Hf O O O O O O O Hf O O O O Hf Hf O O O O O Hf Hf O O O O O O O O Hf Hf O O O O V O O O O O V Ge Ge", "tags": "1011010101001010100110011001000000101001000111001101111100101101010111101222222221111221111221211111112211122121212122121112112122111222121222221111111111111", "positions_angstrom": [[4.078, 10.272, 13.365], [0.029, 0.477, 6.205], [4.287, 1.196, 10.874], [1.393, 1.098, 9.86], [0.359, 4.674, 5.565], [9.404, 2.554, 10.976], [9.82, 3.483, 7.588], [8.788, 1.159, 11.493], [0.684, 6.24, 7.775], [6.943, 9.718, 12.082], [0.181, 1.954, 5.553], [3.672, 9.9, 7.857], [10.127, 7.483, 10.087], [10.15, 7.222, 5.576], [4.489, 3.881, 9.501], [7.643, 7.976, 5.654], [10.317, 6.172, 9.14], [6.54, 6.491, 7.452], [8.519, 3.264, 5.285], [4.93, 10.476, 10.018], [1.203, 8.244, 12.095], [5.299, 6.483, 8.464], [2.772, 0.63, 7.255], [0.312, 6.536, 15.82], [8.363, 10.096, 11.344], [7.267, 3.893, 7.507], [9.726, 9.904, 8.726], [2.082, 5.137, 11.0], [4.418, 3.445, 7.956], [9.18, 8.419, 6.081], [9.658, 9.838, 5.405], [4.358, 3.107, 6.386], [4.987, 6.878, 5.374], [2.139, 1.494, 8.483], [-0.026, 4.74, 12.927], [1.559, 10.446, 6.413], [3.632, 8.91, 12.6], [0.732, 6.16, 6.145], [6.57, 6.749, 5.864], [5.211, 7.984, 9.092], [3.713, 6.039, 6.036], [9.44, 8.628, 7.7], [3.912, 6.239, 7.64], [4.963, 2.58, 10.363], [4.212, 9.25, 9.241], [2.93, 6.496, 11.334], [8.556, 4.02, 8.462], [9.779, 0.637, 7.649], [4.626, 0.972, 12.434], [-0.043, 4.364, 14.495], [2.232, 6.563, 5.644], [0.375, 2.232, 10.362], [5.398, 5.252, 9.543], [9.296, 8.948, 12.046], [8.44, 3.156, 9.811], [10.236, 7.684, 11.719], [7.074, 5.351, 5.214], [8.817, 5.601, 8.785], [9.536, 3.657, 12.146], [9.993, 3.36, 5.976], [0.736, 5.242, 10.097], [2.649, 1.044, 10.888], [3.708, 4.437, 5.688], [0.571, 10.186, 9.629], [3.584, 1.677, 6.297], [1.525, 4.563, 12.41], [7.146, 3.866, 5.882], [3.052, 4.182, 10.163], [2.928, 8.746, 10.086], [8.446, 9.883, 9.724], [2.696, 8.093, 11.544], [5.812, 2.971, 5.652], [2.571, 2.997, 15.974], [0.253, 6.532, 22.76], [7.256, 6.531, 22.753], [3.756, -0.087, 21.283], [5.505, 2.577, 22.383], [7.256, -0.086, 21.284], [5.506, 4.048, 20.99], [9.008, 6.576, 20.798], [9.005, 2.577, 22.39], [5.475, 10.32, 17.405], [3.682, 9.41, 17.528], [9.066, -0.092, 17.462], [7.321, 9.295, 17.643], [5.507, 6.575, 20.798], [9.006, 4.048, 20.999], [3.809, 3.998, 17.412], [6.009, 7.698, 16.763], [3.71, 5.354, 19.128], [9.191, 0.61, 15.514], [7.256, 5.162, 21.28], [7.252, 3.725, 22.81], [0.332, 5.508, 19.236], [0.256, 5.164, 21.286], [7.225, 3.967, 17.155], [7.316, 2.653, 18.832], [7.245, 0.19, 19.174], [0.375, 4.252, 16.415], [1.872, 1.463, 18.738], [3.657, 2.588, 18.793], [9.982, 6.283, 12.534], [2.002, 1.328, 20.801], [2.005, 9.301, 20.999], [9.079, 1.532, 18.604], [0.286, 0.378, 19.249], [7.326, 5.289, 15.537], [0.254, -0.085, 21.286], [5.507, 1.325, 20.8], [5.588, 6.626, 18.641], [2.002, 6.579, 20.802], [7.312, 7.828, 14.109], [3.756, 5.163, 21.282], [5.396, 5.182, 17.238], [3.757, 6.53, 22.756], [8.516, 2.294, 16.557], [9.005, 9.299, 20.994], [3.756, 3.722, 22.809], [3.558, 0.04, 19.146], [5.506, 9.297, 20.994], [5.595, 1.506, 18.646], [5.502, 2.713, 17.01], [7.252, 5.294, 18.99], [0.255, 1.282, 22.761], [0.399, 2.647, 17.967], [9.037, 6.452, 18.656], [2.005, 2.576, 22.386], [0.423, 1.584, 15.128], [7.254, 8.973, 22.811], [0.252, 8.974, 22.811], [0.105, 7.802, 18.324], [2.051, 5.168, 17.192], [1.995, 6.63, 18.633], [2.004, 7.827, 22.387], [3.756, 8.972, 22.81], [0.256, 3.725, 22.813], [8.616, 7.595, 16.79], [7.256, 1.282, 22.76], [3.898, 7.841, 18.706], [3.755, 1.28, 22.755], [2.006, 4.049, 20.997], [9.005, 1.328, 20.804], [5.506, 7.825, 22.383], [9.004, 7.826, 22.384], [-0.082, 9.31, 15.453], [9.201, 4.829, 17.354], [7.296, 7.82, 19.018], [2.336, 0.452, 16.962], [0.291, 8.03, 16.498], [8.23, 0.408, 13.79], [2.088, 8.127, 16.976], [2.909, 0.344, 14.326], [5.338, 9.859, 14.305], [7.485, 9.797, 15.67], [7.035, 9.59, 13.912], [7.294, 6.99, 15.665], [2.093, 1.387, 15.454]]}, "run_times": ["melt and quench of 2 cells with the learned potential PET-MAD, 64 runs (157 atoms): 1,964 to 4,456 s each on 4 vCPUs (AMD EPYC, Intel Xeon).", "r²SCAN relaxation, 128 runs (157 atoms): 90 to 927 s each on 16 vCPUs (AMD EPYC, Intel Xeon).", "HSE06 single point, 4 runs (157 atoms): 409 to 701 s each on 16 vCPUs (AMD EPYC)."]}